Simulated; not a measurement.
{"step": "Si3H8* → SiH3SiH2SiH2* + H*", "covered_by": "Cl*, 14 in the cell, or 8.9 a nm²", "face": "IrSi(011)", "about": "Part of a network of reactions for the thermal atomic layer deposition of IrSi on itself. The slab was cut from the crystal at rev-vdW-DF2's lattice (a = 5.556, b = 3.295, c = 6.265 Å), and is 7.4 Å thick, with its lowest 50% of atoms held and Si outermost. In rev-vdW-DF2 it had the lowest surface energy, by only 1 to 3%, of 38 endings of 9 low-index faces that aren't polar, each in its smallest cell, at chemical potentials midway between those of the film's equilibria with its two neighbouring solids. In rev-vdW-DF2's tests of this slab with Cl, CO and an adatom, a finer k-mesh than the energies' moved an energy of adsorption by up to 0.03 eV (1.6%), and more held layers by 0.07 eV (4.1%), where the percentages are of those energies' mean size.", "method": "Plane-wave PAW DFT in our DFT code. rev-vdW-DF2 made the structures and vibrations, from starts that learned potentials proposed, and r²SCAN+rVV10, optB88-vdW and RPBE are single points on those structures. optB88-vdW is close kin to rev-vdW-DF2, so their agreement shows little. RPBE has no dispersion, so it binds large fragments too weakly, to the slab and to each other. A star marks what is adsorbed. Energies are electronic, with no zero-point energy unless they say so. PET-MAD ran with D3 dispersion. The slab is Ir48Si48, with its lowest 48 atoms held, in a cell of 1.57 nm² by 27.5 Å, with a dipole correction. Its k-mesh is 2×2 shifted for structures and 2×2 shifted for energies, which are extrapolated from a Gaussian smearing of 0.2 eV. Each energy had a search for lower electronic states. rev-vdW-DF2's also tested for a magnet, and the other methods have spin only where it found one. In a bond or a structure the slab's atoms are marked (s) and the layer's (l), and z is from the slab's highest atom under the layer alone. Atoms count as bonded within 1.22 times the sum of their covalent radii plus 0.1 Å, and hollows of different stacking aren't told apart. Wavenumbers are with the slab held still, so by the reduced mass the stretch of a bond to one of its atoms is too low, by up to about half where that atom is much the lighter. The layer is held still too, so the stretch of a heavy atom's bond to one of its light atoms can be several times too low. The layer's copies are spectators, and whatever the equation names is added to them. Every structure has that same count, which stay whole on the slab but are arranged anew, and its energy is taken against the layer alone, as its own search arranged it, which needn't be the lowest way. What is added can squeeze the spectators into the rest of a small cell, which can cost more than on a wide face at this coverage. Only a metal atom that is added, bare or in a complex, may bond to spectators, and not if one of its ligands is their like. Any other bond to one counts as another species, and so as another step. Whether such a layer would form, or last at a process's temperature, isn't tested here. Each reactant and product is at its lowest found, in a cell of its own with the whole layer. But Si3H8* was sought by landing the free molecule, so a lower form may lie behind a barrier. A path may pass through such a form, and the values still count from the given one.", "the_layer_alone_in_rev-vdW-DF2": {"copies_by_their_bonds": {"Cl to 1 Si": 8, "Cl to 2 Ir": 6}}, "search": "The learned potential PET-MAD began 18 scans and 40 guesses with the bonds half made, tried tops in 96 further arrangements of the spectators, and refined the lowest. DFT tried 3 of its lowest paths, and a lower one may exist. Moves between sites, of the spectators too, are taken to be faster than the step.", "known_errors": ["Against 15 barriers of small molecules on Ru, Rh, Ir and NiAl, derived from measurements (three are those of functionals that match molecular beams, one of them RPBE), the mean absolute error was 0.41 eV (46% of the mean size) in rev-vdW-DF2, 0.50 (55%) in r²SCAN+rVV10, 0.35 (39%) in optB88-vdW and 0.16 (18%) in RPBE. On average rev-vdW-DF2 put the 7 from the gas 0.56 eV (77%) too low, the 5 splittings on the surface 0.29 eV (31%) too low and the 3 recombinations 0.28 eV (22%) too high. In rev-vdW-DF2, 29 differences between them of over 0.2 eV (0.87 on average) were 58% off, and 86% had the right sign. So rev-vdW-DF2 missed our pass mark (0.2 eV and 25%, with differences under 50% off and 85% right in sign). RPBE met it. Trends between faces are barely tested. No measured case had a halogen, a precursor or a large ligand, or was on Mo or a silicide.", "That check is of clean faces. Among spectators only two values were checked, water's binding among O on Ru and CO's barrier to burning among O on Rh (with 0.44 of a layer, against the measured 0.5), and the mean absolute error was 0.18 eV (20% of the mean size) in rev-vdW-DF2, 0.33 (37%) in r²SCAN+rVV10, 0.18 (21%) in optB88-vdW and 0.27 (30%) in RPBE. These are too few for a pass.", "A lower arrangement may exist. A fragment that is no step's reactant has seldom had such a start.", "Of 161 random states and tops on covered faces, a search twice as long from another seed found one lower by over 0.1 eV for 29 (18%), by 1.12 eV at most, and only a higher one for 25. It found one for 1 of the 2 that had none.", "In 14 random cases with no spin in the narrower cells, VASP's r²SCAN+rVV10 gave the saddles' heights over their two ends within 0.008 eV of this program's on average (1.0% of their mean size), and 0.04 eV at worst."], "outcome": "The top is a saddle that was converged on DFT's forces, with a negative curvature along its mode. DFT relaxations from its two sides gave the structures before and after it. Those could stop at 0.05 eV/Å, so either may be a shelf and no true minimum. It's the highest point of a path of several stages, not all of which DFT followed. The reactants are still whole on both sides of this saddle, so it only changes how they're bound. A further search went on from there towards the products, and its top lies 0.71 eV lower in rev-vdW-DF2.", "top_above_the_reactants_eV": {"covered": {"rev-vdW-DF2": 0.32, "r²SCAN+rVV10": 0.28, "optB88-vdW": 0.39, "RPBE": 1.16, "range": "0.88 eV, 164% of their mean size (0.11 eV without RPBE)"}, "clean": {"rev-vdW-DF2": -0.01, "r²SCAN+rVV10": -0.04, "optB88-vdW": 0.03, "RPBE": -0.02}}, "top_above_the_free_molecule_eV": {"covered": {"rev-vdW-DF2": -0.08, "r²SCAN+rVV10": -0.08, "optB88-vdW": -0.17, "RPBE": 1.41, "range": "1.58 eV, 363% of their mean size (0.09 eV without RPBE)", "signs": "differ, but only by RPBE's"}, "clean": {"rev-vdW-DF2": -0.6, "r²SCAN+rVV10": -0.74, "optB88-vdW": -0.6, "RPBE": 0.4}}, "top_above_the_products_eV": {"covered": {"rev-vdW-DF2": 1.64, "r²SCAN+rVV10": 2.06, "optB88-vdW": 1.3, "RPBE": 1.37, "range": "0.76 eV, 48% of their mean size (0.76 eV without RPBE)"}, "clean": {"rev-vdW-DF2": 2.12, "r²SCAN+rVV10": 2.49, "optB88-vdW": 1.88, "RPBE": 1.79}}, "reaction_energy_eV": {"covered": {"rev-vdW-DF2": -1.32, "r²SCAN+rVV10": -1.78, "optB88-vdW": -0.91, "RPBE": -0.21, "range": "1.57 eV, 149% of their mean size (0.87 eV without RPBE)", "signs": "agree"}, "clean": {"rev-vdW-DF2": -2.12, "r²SCAN+rVV10": -2.53, "optB88-vdW": -1.85, "RPBE": -1.82}}, "rise_of_the_top_from_the_clean_face_eV": {"rev-vdW-DF2": 0.52, "r²SCAN+rVV10": 0.65, "optB88-vdW": 0.42, "RPBE": 1.01, "range": "0.59 eV, 91% of their mean size (0.23 eV without RPBE)", "signs": "agree"}, "rates": {"about": "By transition-state theory, at kT/h over the highest in free energy of the top and the two sides, with no tunnelling, diffusion or count of equivalent paths. Where two fragments meet, a constant is per site, and is to be multiplied by both coverages. The adsorbate's atoms vibrate harmonically on a rigid slab, with imaginary modes and those under 50 cm⁻¹ raised to that, which understates the entropy of what is loosely bound. They leave out the layer's own vibrations and the entropy of its arrangements.", "°C": [200, 300, 400], "forward": {"rev-vdW-DF2_zero_point_change_to_the_top_eV": 0.01, "rev-vdW-DF2_prefactor_over_the_top_at_300_°C_per_s": "4.3e+10", "log10_rate_constant_per_s": {"rev-vdW-DF2": [7.2, 7.8, 8.2], "r²SCAN+rVV10": [7.6, 8.1, 8.4], "optB88-vdW": [6.4, 7.1, 7.6], "RPBE": [-1.8, 0.3, 1.8], "range": [9.4, 7.8, 6.6], "range_without_RPBE": [1.2, 1.0, 0.8]}}, "backward": {"rev-vdW-DF2_zero_point_change_to_the_top_eV": -0.02, "rev-vdW-DF2_prefactor_over_the_top_at_300_°C_per_s": "1.9e+13", "log10_rate_constant_per_s": {"rev-vdW-DF2": [-4.0, -0.9, 1.2], "r²SCAN+rVV10": [-8.4, -4.6, -1.9], "optB88-vdW": [-0.3, 2.1, 3.8], "RPBE": [-1.1, 1.5, 3.2], "range": [8.1, 6.7, 5.7], "range_without_RPBE": [8.1, 6.7, 5.7]}}, "from_the_gas": {"about": "Of an ideal gas that is trapped at every collision, and then either leaves or takes this step, on 15 sites a nm². It assumes a free way to where the path begins, which may be a ready hole in the layer, so the real chance may be orders of magnitude lower.", "collisions_per_site_and_s_at_10_Pa": [8400.0, 7600.0, 7000.0], "log10_chance_per_collision_if_the_way_in_is_free": {"rev-vdW-DF2": [-5.3, -5.3, -5.2], "r²SCAN+rVV10": [-5.3, -5.2, -5.2], "optB88-vdW": [-4.3, -4.4, -4.5], "RPBE": [-21.1, -18.3, -16.3], "range": [16.8, 13.9, 11.8], "range_without_RPBE": [1.0, 0.9, 0.7]}}}, "in_rev-vdW-DF2": {"apart": {"Si3H8*": "it lies clear of the slab", "H*": "H to 1 Ir", "SiH3SiH2SiH2*": "Si to 2 Ir; H to 1 Ir"}, "along_the_path": {"before": {"eV_against_the_top_on_the_structures_mesh": -0.01, "parting_Si1–H2_Å": 1.58, "bonded": "H to 1 Ir"}, "top": {"eV_against_the_top_on_the_structures_mesh": 0.0, "parting_Si1–H2_Å": 1.57, "bonded": "H to 1 Ir"}, "after": {"eV_against_the_top_on_the_structures_mesh": -0.74, "parting_Si1–H2_Å": 1.74, "bonded": "Si to 2 Ir; H to 1 Ir (×2)"}}, "at_the_top": {"bonds_to_the_slab_Å": {"H2–Ir(s)": [1.85]}, "own_bonds_Å": {"Si1–H2": 1.57, "Si1–H3": 1.48, "Si1–H4": 1.49, "Si1–Si5": 2.35, "Si5–H6": 1.5, "Si5–H7": 1.49, "Si5–Si8": 2.35, "Si8–H9": 1.49, "Si8–H10": 1.49, "Si8–H11": 1.49}, "bader_charge_e": 0.19, "bader_charges_e": {"Si1": 1.76, "Si5": 1.33, "Si8": 2.03}, "work_function_eV": {"the_layer_alone": 5.97, "with_it": 5.71}, "wavenumbers_cm-1": "18 51 54 79 103 125 163 183 325 374 406 440 460 490 551 611 675 692 760 844 862 895 913 915 946 1724 2098 2119 2147 2151 2163 2185 2252", "to_the_nearest_spectators_Å": ["H3–Cl(l) 2.58", "H4–Cl(l) 2.85", "H10–Cl(l) 2.98"], "structure_Å": "Si1 0.00 0.00 2.24; H2 -0.93 0.55 1.10; H3 -0.56 -1.35 2.45; H4 1.36 -0.02 1.63; Si5 -0.03 1.12 4.31; H6 0.27 -0.03 5.24; H7 -1.41 1.61 4.63; Si8 1.66 2.72 4.64; H9 2.93 2.18 4.07; H10 1.33 4.02 4.00; H11 1.82 2.91 6.11; Ir(s) -1.03 0.70 -0.75; Cl(l) -1.92 -2.96 0.97; Cl(l) 4.19 -0.14 1.97; Cl(l) 0.62 6.11 2.00"}}, "notes": ["Si3H8* is bound differently on the clean face (H to 1 Ir), so the two faces' values are of unlike states.", "The clean face's top is no saddle.", "Where a top lies below the reactants or the products, the barrier is only the rise to the higher of those.", "In RPBE the reactant lies above the free molecule at this structure, so barriers and rates from that state mean little there."], "doubts": ["The barrier to getting through the layer from the gas has no estimate here, and may be what limits this step.", "Some of these results are doubtful; see the notes after them."], "notes_on_the_results": {"doubts": ["In rev-vdW-DF2 3 of 5 starts of Si3H8* on the clean face didn't stay as they were. The lowest of those became SiH3SiH2SiH2* + H*, 0.68 eV below the given state, which may be short-lived.", "On PET-MAD 49 of 112 starts of Si3H8* on the clean face broke up, so it may split as it lands. Its state is only the lowest that stayed whole.", "In rev-vdW-DF2 1 of 4 starts of SiH3SiH2SiH2* on the clean face didn't stay as they were. The lowest of those became SiH2SiH2* + SiH3*, 0.82 eV below the given state, which may be short-lived.", "On a rigid slab the saddle has no imaginary mode, so its lowest one is left out of the rates."]}, "run_times": ["a search for a fragment's layers with the learned potential PET-MAD (120 atoms): 4,595 s on 16 vCPUs (AMD EPYC).", "anneals by molecular dynamics, and relaxations with a learned potential, and not DFT (110 atoms): 106 s on one shared H100.", "relaxations with a learned potential, and not DFT (110 atoms): 1 s on one shared H100.", "rev-vdW-DF2 relaxation of a slab in our DFT code, 5 runs (110 atoms): 137 to 318 s each on 16 vCPUs (AMD EPYC, Intel Xeon).", "rev-vdW-DF2 single point on a slab in our DFT code, with a search for lower electronic states, 4 runs (110 to 121 atoms): 35 to 901 s each on 16 vCPUs (AMD EPYC, Intel Xeon).", "a search for a fragment's poses with the learned potential PET-MAD (107 atoms): 722 s on 16 vCPUs (AMD EPYC).", "a search for a step's saddles with the learned potential PET-MAD, 3 runs (107 to 121 atoms): 1,239 to 2,908 s each on 16 vCPUs (AMD EPYC).", "a search for a fragment's poses among spectators with the learned potential PET-MAD (121 atoms): 353 s on 16 vCPUs (AMD EPYC).", "rev-vdW-DF2 search for a saddle and its ends in our DFT code, with the learned potential PET-MAD choosing the steps, 2 runs (121 atoms): 1,180 to 1,561 s each on 16 vCPUs (AMD EPYC, Intel Xeon).", "r²SCAN+rVV10 single point on a slab in our DFT code, with a search for lower electronic states, 2 runs (110 to 121 atoms): 384 to 416 s each on 16 vCPUs (Intel Xeon).", "optB88-vdW single point on a slab in our DFT code, with a search for lower electronic states, 2 runs (110 to 121 atoms): 38 to 67 s each on 16 vCPUs (AMD EPYC, Intel Xeon).", "RPBE single point on a slab in our DFT code, with a search for lower electronic states, 2 runs (110 to 121 atoms): 28 to 110 s each on 16 vCPUs (AMD EPYC, Intel Xeon).", "rev-vdW-DF2 force constants of an adsorbate by finite differences in our DFT code, 2 runs (121 atoms): 670 to 2,233 s each on 16 vCPUs (AMD EPYC, Intel Xeon)."]}